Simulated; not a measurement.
{"formula": "Sr6YRh(BO3)6", "space_group": "R-3", "property": "vacancy", "of": {"defect": "B vacancy", "charge": 0}, "method": {"name": "r²SCAN supercell, relaxed in a fixed cell", "program": "dft", "known_error": "In 25 pure metals the vacancy's energy was 0.3 eV from the measured one on average and up to 1.1 eV off, and five vacancies other than O's in compounds with a gap were 0.2 to 1.1 eV too low; no alloy or metallic compound was checked, and of magnetic compounds only two oxides, whose O vacancies were 0.3 and 0.9 eV too high."}, "notes": ["It is in a supercell of 128 atoms that repeats every 12.2 Å.", "In the compound the chemical potential of B is at most its element's, and wherever it is lower, the vacancy costs less by as much.", "Only the neutral defect was calculated, though in a crystal with a gap a charged one may cost less.", "The remaining notes are on the crystal's structure and ground state.", "In our tests on compounds of Rh, Ir, Pd, Pt or Au with oxygen or a halogen, the gap in r²SCAN was typically 30 to 50% narrower than HSE06's, which may itself be too wide."], "caution": "Some of these results are doubtful; see the notes after them.", "values": {"formation_energy_with_its_atom_put_in_its_element_eV": 8.63, "the_same_with_no_atom_moved_eV": 10.24, "element_as": "α-rhombohedral B (space group R-3m)", "change_of_net_moment_muB": 1.0}, "structure": {"cell": {"a": 12.231, "c": 9.116}, "sites": [["Sr", "18f", 0.0427, 0.4708, 0.3034], ["Y", "3a", 0, 0, 0], ["Rh", "3b", 0, 0, 0.5], ["B", "18f", 0.0562, 0.1928, 0.2408], ["O", "18f", 0.0071, 0.2631, 0.1873], ["O", "18f", 0.0322, 0.8726, 0.1534], ["O", "18f", 0.0419, 0.1631, 0.3895]], "relaxed_in": "r²SCAN", "starting_structure": "a calculated one from the Materials Cloud three-dimensional crystals database, as copied in the data set Massive Atomic Diversity"}, "ground_state": {"method": "r²SCAN", "program": "dft", "energy_above_hull_meV_per_atom": 0, "magnetic_order": "none"}, "notes_on_the_results": {"notes": ["Relaxing moves the nearest atoms: 3 O by between 0.14 Å inwards and 0.20 Å outwards. That counts only the distance from the site, and the whole move is up to 1.08 Å. The distances that shorten by 0.4 Å or more, to under 3.6 Å, are 1 O–Y from 3.60 to 2.39 Å, 1 O–O from 2.39 to 1.49 Å and 1 O–O from 3.44 to 2.79 Å.", "The crystal's gap in r²SCAN is 2.80 eV, and the vacancy leaves 1.0 empty states in it, about 1.0 eV above the valence band, and 1.0 empty states in it, about 2.4 eV above the valence band. Further empty levels lie down to about 0.2 eV under the conduction band, and its filled levels lie up to about 0.2 eV above the valence band.", "Many real oxides, nitrides and halides trap a hole on one or two anions beside a cation's vacancy, and a functional without exact exchange tends to spread it. So such a vacancy's empty levels may lie much deeper in the gap, and nothing here shows that it is a shallow acceptor.", "A learned potential (PET-OMat) gave DFT its first guess. It also pushed the atoms around this vacancy to look for other minima, and the lowest that it reached in that way led DFT to a higher form. Six further starting structures for DFT had a new bond between two of the vacancy's anions, or one anion moved into the empty site. One of the second kind gave the lowest form. Also relaxed: the same site from a pushed guess, 0.05 eV higher (its largest move is O's 0.64 Å and its shortest new contact is O–O at 1.48 Å); the same site from a starting structure with bonded anions, 0.38 eV higher (its largest move is O's 1.17 Å and its shortest new contact is O–O at 1.35 Å); the same site from a starting structure with bonded anions, 0.58 eV higher (its largest move is O's 0.58 Å and its shortest new contact is O–O at 1.49 Å); the same site from its first guess, 0.73 eV higher; the same site from a starting structure with an anion in the empty site, 1.32 eV higher."]}, "run_times": {"this_property": ["The learned potential PET-OMat, relaxations of a supercell with a vacancy (127 atoms, 1 defect position): 2.4 min on 16 vCPUs (AMD EPYC).", "r²SCAN relaxation in a fixed cell, 19 runs (4 k-points): from 29 s (127 atoms, 7 steps) to 4.5 min (127 atoms, 23 steps) on 16 vCPUs, summing to 32 min.", "r²SCAN single point, 21 runs (127 atoms, spin-polarised): from 26 s (4 k-points) to 3.2 min (16 k-points) on 16 vCPUs, summing to 25 min.", "r²SCAN single point, 2 runs (32 atoms): 7 s (16 k-points) and 12 s (4×4×4 k-mesh) on 4 vCPUs (AMD EPYC).", "Together these used 16 vCPU-hours.", "Its runs, timed or not, include those on the perfect crystal, but not any shared ones behind its element's energy."]}}